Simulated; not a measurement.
{"formula": "BiMn2I8", "space_group": "C2/m", "property": "electric field gradients and quadrupole couplings", "method": {"name": "r²SCAN+U+rVV10 (U = 1.7 eV on Mn)", "program": "dft", "known_error": "In our tests on 74 crystals, none a known magnet or with a U, 83 quadrupole couplings lay typically 10% from the measured ones, but small ones can be far off, and in four salts with nearly degenerate d orbitals Fe's Mössbauer splittings were mostly 1.6 to 3 times too large."}, "notes": ["The gradients are for atoms at rest. Vzz is the tensor's principal value of largest size. A coupling is the size of eQVzz/h, for the isotope's tabulated quadrupole moment Q (Stone, IAEA, INDC(NDS)-0833, 2021, and for Bi arXiv:2503.19488). A site's number counts its element's sites in the structure's order. The gradients are calculated with harder PAW data than usual, which can change the gradients at elements other than Bi by about a tenth.", "Spin–orbit coupling is left out, which can move the gradients at and beside Bi and I. In our tests it moved some heavy elements' by next to nothing, and Bi's in Bi₂Se₃ by over half.", "The gradients are those of the magnetic state, whose order, uneven filling of the orbitals or slight distortion can give a site a gradient or an asymmetry that the structure's symmetry forbids. Where it makes a site's atoms differ, the largest is given. An NQR line leaves out the hyperfine field of that order, which would split it.", "The remaining notes are on the crystal's structure and ground state.", "In our tests on five chlorides and bromides, the gap in r²SCAN with a U was up to 1.5 eV too narrow.", "With spin–orbit coupling a gap in r²SCAN+U+rVV10 is usually too narrow, so it needn't be nearer the real one than the gap without.", "r²SCAN+U+rVV10 can choose the wrong magnetic order, or give one to a crystal that really has none."], "caution": "Some of these results are doubtful; see the notes after them.", "values": {"sites": {"Bi": {"Vzz_1e21_V_per_m2": 4.55, "asymmetry": 0.18, "Vzz_axis": "towards a neighbouring I", "isotope": "209Bi", "quadrupole_coupling_size_MHz": 46.5, "highest_NQR_line_MHz": 7.72}, "Mn": {"Vzz_1e21_V_per_m2": -1.7, "asymmetry": 0.98, "isotope": "55Mn", "quadrupole_coupling_size_MHz": 13.6, "highest_NQR_line_MHz": 3.6}, "I1": {"Vzz_1e21_V_per_m2": 37.7, "asymmetry": 0.87, "isotope": "127I", "quadrupole_coupling_size_MHz": 626, "highest_NQR_line_MHz": 169}, "I2": {"Vzz_1e21_V_per_m2": 61.2, "asymmetry": 0.57, "isotope": "127I", "quadrupole_coupling_size_MHz": 1018, "highest_NQR_line_MHz": 289}, "I3": {"Vzz_1e21_V_per_m2": -34.8, "asymmetry": 0.6, "isotope": "127I", "quadrupole_coupling_size_MHz": 580, "highest_NQR_line_MHz": 164}}}, "structure": {"cell": {"a": 12.156, "b": 11.495, "c": 7.001, "beta": 99.95}, "sites": [["Bi", "2a", 0, 0, 0], ["Mn", "4i", 0.2199, 0, 0.6655], ["I", "4i", 0.2275, 0, 0.2811], ["I", "4i", 0.4423, 0, 0.7736], ["I", "8j", 0.1074, 0.1865, 0.7746]], "relaxed_in": "r²SCAN+U+rVV10 (U = 1.7 eV on Mn)", "starting_structure": "a calculated one from the Alexandria database"}, "ground_state": {"method": "r²SCAN+U+rVV10", "program": "dft", "energy_above_hull_meV_per_atom": 115, "magnetic_order": "antiferromagnetic"}, "notes_on_the_results": {"notes": ["By Löwdin's projections, Bi's p orbital along the axis of Vzz holds 0.77 electrons, and the two across it 0.77 each on average. These counts move charge from anions to cations, so they compare only between sites with like neighbours, and to about 0.03 electron. In our tests an imbalance of under 0.2 electron followed the gradient poorly.", "Where the asymmetry is near 1, Vzz's sign and axis say little.", "The remaining notes are on the crystal's structure and ground state.", "The ground state's band edges weren't searched for again with spin–orbit coupling, so its gap with that may be too wide."]}, "run_times": {"this_property": ["r²SCAN+U+rVV10 single point with electric field gradients (22 atoms, 45 k-points, spin-polarised, 800 eV cutoff): 3.0 min on 16 vCPUs (Intel Xeon).", "r²SCAN+U+rVV10 single point (22 atoms, 45 k-points, spin-polarised): 1.7 min on 16 vCPUs (Intel Xeon).", "Together these used 76 vCPU-minutes."]}}